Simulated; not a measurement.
{"material": "InAs₀.₃₁₂₅P₀.₆₈₇₅/Zn₀.₈₁₂₅Mg₀.₁₈₇₅Se₀.₄₃₇₅Te₀.₅₆₂₅ on InP(110)", "family": "junctions between semiconductors of different families", "design": {"substrate": "InP", "face": "110", "first": "InAs0.3125P0.6875", "second": "Zn0.8125Mg0.1875Se0.4375Te0.5625"}, "junction": "InAs₀.₃₁₂₅P₀.₆₈₇₅/Zn₀.₈₁₂₅Mg₀.₁₈₇₅Se₀.₄₃₇₅Te₀.₅₆₂₅ on InP(110)", "substrate": "InP", "face": "110", "method": "VASP. Each layer is strained to the substrate's lattice and relaxed in r²SCAN+rVV10. Its band edges are HSE06's, plus the shift that spin–orbit coupling gives the valence edge in r²SCAN. A superlattice of the two, relaxed in r²SCAN, lines them up. An alloy's conduction edge is the centre of its lowest unfolded valley. Its valence edge comes from the centre of its cell's three top levels, split again by the standard three-band formula, with its parents' calculated splitting under this strain and the cell's own strength of spin–orbit coupling.", "check_against_measurements": {"summary": "Against 14 measured junctions between families, the barrier for holes missed by 0.38 eV on average and by up to 0.75. Ten have germanium or its tin alloy as one side, six of them from one laboratory, and all ten steps came out too large in size. Only two join a III–V to a II–VI, and both came out about 0.2 eV too small. The other two, with silicon and copper chloride, came out 0.6 eV too small, and silicon-rich layers were left out of these rules after that was seen. Ten were measured on (001), where the offset depends on the interface's make-up, and all were calculated on (110). Barriers for electrons missed by 0.34 on average, their changes were no better than predicting none, and the gaps weren't scored.", "properties": {"barrier for holes": {"bar": "missed, with values 0.38 eV off on average against a bar of 0.34, though its error in a change is 0.17 where predicting no change has 0.49", "least_change_taken_as_resolved": "0.65 eV"}}, "failed": {"barrier for electrons": "an error in a change of 0.34 eV, against a bar of 0.17 and 0.33 for predicting no change"}}, "limits": "The atoms are at rest and the interfaces abrupt. Each layer is taken as coherent and uniform, whether or not it could be grown so. This method's gaps are mostly too small, by up to about 0.3 eV in cubic III–V compounds, 0.5 in cubic II–VI ones and 0.9 in ZnO, so it can close a narrow gap that is really open. Real interfaces between families mix and dope each other, which is left out. Against the centre of the top levels in cells of 256 atoms, in r²SCAN without spin–orbit coupling, an alloy's valence edge was mostly within 0.04 eV, but up to 0.12 too low in alloys of very unlike anions, whose highest, partly localised level lay up to 0.18 above it. The small cell also mixes the valleys, so the conduction edge can lie 0.3 eV above the cell's lowest level, and is then uncertain by about 0.1.", "definition": "A barrier is the step in energy that a carrier meets in passing from the first layer into the second, as the mean of the superlattice's two interfaces. For electrons it is the second layer's conduction edge less the first's, and for holes the first layer's valence edge less the second's.", "barriers_eV": {"HSE06": {"electrons": 0.731, "holes": 0.348}, "HSE06 with spin–orbit coupling": {"electrons": 0.731, "holes": 0.198}}, "alignment_as_calculated": "of type I, with both carriers in the first layer, though its smaller barrier is near enough to zero for the method's error to change the type", "first_layer": {"material": "InAs0.3125P0.6875", "cell": "one special quasirandom structure of 32 atoms", "unstrained_a_by_Vegards_law_A": 5.948, "mean_strain_in_plane_percent": -1.06, "strain_along_growth_axis_percent": 0.74, "mean_tensile_stress_in_plane_GPa": -1.4, "mean_bond_lengths_A": {"In–As": 2.606, "In–P": 2.545}, "band_gap_eV": {"HSE06": 1.09, "HSE06 with spin–orbit coupling": 1.043}, "HSE06_valleys_above_conduction_edge_eV": {"Γ": [0.0], "L": [0.96, 0.96, 0.8, 0.8], "X": [1.12, 1.12, 1.04], "Δ": [1.19, 1.19, 1.11]}, "splitting_of_top_two_valence_bands_from_its_parents_under_this_strain_eV": 0.063, "small_cells_own_highest_level_above_the_valence_edge_eV": -0.002, "structure_before_relaxing": {"cell_A": [[8.323, 0.0, 0.0], [0.0, 11.77, 0.0], [0.0, 0.0, 8.466]], "symbols": ["In", "As", "In", "As", "In", "P", "In", "P", "In", "P", "In", "P", "In", "P", "In", "P", "In", "P", "In", "As", "In", "P", "In", "As", "In", "As", "In", "P", "In", "P", "In", "P"], "positions_A": [[0.0, 0.0, 1.058], [0.0, 1.471, 3.175], [2.081, 2.942, 3.175], [2.081, 4.414, 1.058], [0.0, 0.0, 5.291], [0.0, 1.471, 7.407], [2.081, 2.942, 7.407], [2.081, 4.414, 5.291], [0.0, 5.885, 1.058], [0.0, 7.356, 3.175], [2.081, 8.828, 3.175], [2.081, 10.299, 1.058], [0.0, 5.885, 5.291], [0.0, 7.356, 7.407], [2.081, 8.828, 7.407], [2.081, 10.299, 5.291], [4.161, 0.0, 1.058], [4.161, 1.471, 3.175], [6.242, 2.942, 3.175], [6.242, 4.414, 1.058], [4.161, 0.0, 5.291], [4.161, 1.471, 7.407], [6.242, 2.942, 7.407], [6.242, 4.414, 5.291], [4.161, 5.885, 1.058], [4.161, 7.356, 3.175], [6.242, 8.828, 3.175], [6.242, 10.299, 1.058], [4.161, 5.885, 5.291], [4.161, 7.356, 7.407], [6.242, 8.828, 7.407], [6.242, 10.299, 5.291]]}, "structure_after_relaxing": {"cell_A": [[8.323, 0.0, 0.0], [0.0, 11.77, 0.0], [0.0, 0.0, 8.474]], "symbols": ["In", "As", "In", "As", "In", "P", "In", "P", "In", "P", "In", "P", "In", "P", "In", "P", "In", "P", "In", "As", "In", "P", "In", "As", "In", "As", "In", "P", "In", "P", "In", "P"], "positions_A": [[0.005, -0.031, 1.011], [0.009, 1.425, 3.183], [2.123, 2.95, 3.222], [2.077, 4.4, 1.045], [-0.0, -0.041, 5.343], [0.009, 1.429, 7.408], [2.078, 2.902, 7.373], [2.077, 4.406, 5.313], [0.003, 5.971, 1.058], [0.007, 7.384, 3.187], [2.04, 8.896, 3.177], [2.083, 10.29, 1.044], [0.042, 5.933, 5.298], [0.006, 7.386, 7.406], [2.084, 8.85, 7.415], [2.084, 10.29, 5.311], [4.155, -0.005, 1.057], [4.151, 1.421, 3.184], [6.198, 2.912, 3.18], [6.246, 4.405, 1.043], [4.161, -0.015, 5.298], [4.152, 1.424, 7.408], [6.245, 2.864, 7.412], [6.246, 4.408, 5.312], [4.159, 5.943, 1.01], [4.156, 7.383, 3.187], [6.284, 8.886, 3.183], [6.239, 10.291, 1.044], [4.12, 5.904, 5.345], [4.155, 7.39, 7.405], [6.239, 8.84, 7.408], [6.239, 10.289, 5.31]]}}, "second_layer": {"material": "Zn0.8125Mg0.1875Se0.4375Te0.5625", "cell": "one special quasirandom structure of 32 atoms", "unstrained_a_by_Vegards_law_A": 5.956, "mean_strain_in_plane_percent": -1.19, "strain_along_growth_axis_percent": 1.04, "mean_tensile_stress_in_plane_GPa": -1.2, "mean_bond_lengths_A": {"Mg–Se": 2.538, "Mg–Te": 2.733, "Zn–Se": 2.475, "Zn–Te": 2.614}, "band_gap_eV": {"HSE06": 2.169, "HSE06 with spin–orbit coupling": 1.972}, "HSE06_valleys_above_conduction_edge_eV": {"Γ": [0.0], "L": [1.0, 1.0, 0.81, 0.78], "X": [1.04, 1.03, 0.86], "Δ": [1.13, 1.12, 0.97]}, "splitting_of_top_two_valence_bands_from_its_parents_under_this_strain_eV": 0.083, "small_cells_own_highest_level_above_the_valence_edge_eV": 0.04, "structure_before_relaxing": {"cell_A": [[8.323, 0.0, 0.0], [0.0, 11.77, 0.0], [0.0, 0.0, 8.484]], "symbols": ["Zn", "Se", "Zn", "Te", "Zn", "Se", "Zn", "Te", "Zn", "Se", "Zn", "Se", "Zn", "Te", "Zn", "Te", "Zn", "Se", "Zn", "Se", "Zn", "Te", "Mg", "Te", "Zn", "Te", "Mg", "Se", "Zn", "Te", "Mg", "Te"], "positions_A": [[0.0, 0.0, 1.06], [0.0, 1.471, 3.181], [2.081, 2.942, 3.181], [2.081, 4.414, 1.06], [0.0, 0.0, 5.302], [0.0, 1.471, 7.423], [2.081, 2.942, 7.423], [2.081, 4.414, 5.302], [0.0, 5.885, 1.06], [0.0, 7.356, 3.181], [2.081, 8.828, 3.181], [2.081, 10.299, 1.06], [0.0, 5.885, 5.302], [0.0, 7.356, 7.423], [2.081, 8.828, 7.423], [2.081, 10.299, 5.302], [4.161, 0.0, 1.06], [4.161, 1.471, 3.181], [6.242, 2.942, 3.181], [6.242, 4.414, 1.06], [4.161, 0.0, 5.302], [4.161, 1.471, 7.423], [6.242, 2.942, 7.423], [6.242, 4.414, 5.302], [4.161, 5.885, 1.06], [4.161, 7.356, 3.181], [6.242, 8.828, 3.181], [6.242, 10.299, 1.06], [4.161, 5.885, 5.302], [4.161, 7.356, 7.423], [6.242, 8.828, 7.423], [6.242, 10.299, 5.302]]}, "structure_after_relaxing": {"cell_A": [[8.323, 0.0, 0.0], [0.0, 11.77, 0.0], [0.0, 0.0, 8.511]], "symbols": ["Zn", "Se", "Zn", "Te", "Zn", "Se", "Zn", "Te", "Zn", "Se", "Zn", "Se", "Zn", "Te", "Zn", "Te", "Zn", "Se", "Zn", "Se", "Zn", "Te", "Mg", "Te", "Zn", "Te", "Mg", "Se", "Zn", "Te", "Mg", "Te"], "positions_A": [[0.045, 0.047, 1.099], [-0.01, 1.454, 3.15], [2.071, 2.768, 3.178], [2.054, 4.309, 1.092], [0.031, 0.195, 5.299], [0.062, 1.367, 7.495], [1.983, 2.857, 7.457], [2.045, 4.315, 5.289], [-0.045, 5.845, 1.179], [0.053, 7.327, 3.137], [1.983, 8.844, 3.088], [2.034, 10.325, 1.108], [0.023, 5.966, 5.192], [0.017, 7.301, 7.485], [2.062, 8.918, 7.567], [2.049, 10.308, 5.289], [4.085, -0.047, 1.166], [4.158, 1.454, 3.132], [6.24, 2.85, 3.105], [6.28, 4.394, 1.178], [4.126, 0.111, 5.188], [4.122, 1.399, 7.479], [6.396, 2.943, 7.591], [6.266, 4.384, 5.237], [4.227, 5.743, 1.082], [4.11, 7.335, 3.144], [6.366, 8.877, 3.032], [6.26, 10.515, 1.107], [4.131, 5.878, 5.309], [4.132, 7.314, 7.497], [6.245, 9.041, 7.568], [6.268, 10.443, 5.252]]}}, "superlattice_before_relaxing": {"cell_A": [[8.323, 0.0, 0.0], [0.0, 11.77, 0.0], [0.0, 0.0, 33.969]], "symbols": ["In", "As", "In", "As", "In", "P", "In", "P", "In", "P", "In", "P", "In", "P", "In", "P", "In", "P", "In", "As", "In", "P", "In", "As", "In", "As", "In", "P", "In", "P", "In", "P", "In", "As", "In", "As", "In", "P", "In", "P", "In", "P", "In", "P", "In", "P", "In", "P", "In", "P", "In", "As", "In", "P", "In", "As", "In", "As", "In", "P", "In", "P", "In", "P", "Zn", "Se", "Zn", "Te", "Zn", "Se", "Zn", "Te", "Zn", "Se", "Zn", "Se", "Zn", "Te", "Zn", "Te", "Zn", "Se", "Zn", "Se", "Zn", "Te", "Mg", "Te", "Zn", "Te", "Mg", "Se", "Zn", "Te", "Mg", "Te", "Zn", "Se", "Zn", "Te", "Zn", "Se", "Zn", "Te", "Zn", "Se", "Zn", "Se", "Zn", "Te", "Zn", "Te", "Zn", "Se", "Zn", "Se", "Zn", "Te", "Mg", "Te", "Zn", "Te", "Mg", "Se", "Zn", "Te", "Mg", "Te"], "positions_A": [[0.005, 11.739, 1.011], [0.009, 1.425, 3.183], [2.123, 2.95, 3.222], [2.077, 4.4, 1.045], [8.322, 11.729, 5.343], [0.009, 1.429, 7.408], [2.078, 2.902, 7.373], [2.077, 4.406, 5.313], [0.003, 5.971, 1.058], [0.007, 7.384, 3.187], [2.04, 8.896, 3.177], [2.083, 10.29, 1.044], [0.042, 5.933, 5.298], [0.006, 7.386, 7.406], [2.084, 8.85, 7.415], [2.084, 10.29, 5.311], [4.155, 11.765, 1.057], [4.151, 1.421, 3.184], [6.198, 2.912, 3.18], [6.246, 4.405, 1.043], [4.161, 11.755, 5.298], [4.152, 1.424, 7.408], [6.245, 2.864, 7.412], [6.246, 4.408, 5.312], [4.159, 5.943, 1.01], [4.156, 7.383, 3.187], [6.284, 8.886, 3.183], [6.239, 10.291, 1.044], [4.12, 5.904, 5.345], [4.155, 7.39, 7.405], [6.239, 8.84, 7.408], [6.239, 10.289, 5.31], [0.005, 11.739, 9.485], [0.009, 1.425, 11.657], [2.123, 2.95, 11.695], [2.077, 4.4, 9.519], [8.322, 11.729, 13.817], [0.009, 1.429, 15.882], [2.078, 2.902, 15.847], [2.077, 4.406, 13.787], [0.003, 5.971, 9.532], [0.007, 7.384, 11.661], [2.04, 8.896, 11.651], [2.083, 10.29, 9.518], [0.042, 5.933, 13.772], [0.006, 7.386, 15.88], [2.084, 8.85, 15.888], [2.084, 10.29, 13.784], [4.155, 11.765, 9.531], [4.151, 1.421, 11.658], [6.198, 2.912, 11.654], [6.246, 4.405, 9.517], [4.161, 11.755, 13.772], [4.152, 1.424, 15.882], [6.245, 2.864, 15.886], [6.246, 4.408, 13.786], [4.159, 5.943, 9.484], [4.156, 7.383, 11.661], [6.284, 8.886, 11.657], [6.239, 10.291, 9.518], [4.12, 5.904, 13.819], [4.155, 7.39, 15.879], [6.239, 8.84, 15.882], [6.239, 10.289, 13.784], [0.045, 0.047, 18.046], [8.313, 1.454, 20.098], [2.071, 2.768, 20.126], [2.054, 4.309, 18.04], [0.031, 0.195, 22.247], [0.062, 1.367, 24.442], [1.983, 2.857, 24.405], [2.045, 4.315, 22.237], [8.278, 5.845, 18.126], [0.053, 7.327, 20.085], [1.983, 8.844, 20.036], [2.034, 10.325, 18.056], [0.023, 5.966, 22.14], [0.017, 7.301, 24.433], [2.062, 8.918, 24.515], [2.049, 10.308, 22.237], [4.085, 11.723, 18.114], [4.158, 1.454, 20.079], [6.24, 2.85, 20.053], [6.28, 4.394, 18.126], [4.126, 0.111, 22.135], [4.122, 1.399, 24.427], [6.396, 2.943, 24.539], [6.266, 4.384, 22.184], [4.227, 5.743, 18.03], [4.11, 7.335, 20.092], [6.366, 8.877, 19.98], [6.26, 10.515, 18.054], [4.131, 5.878, 22.256], [4.132, 7.314, 24.445], [6.245, 9.041, 24.516], [6.268, 10.443, 22.199], [0.045, 0.047, 26.557], [8.313, 1.454, 28.609], [2.071, 2.768, 28.636], [2.054, 4.309, 26.55], [0.031, 0.195, 30.758], [0.062, 1.367, 32.953], [1.983, 2.857, 32.916], [2.045, 4.315, 30.748], [8.278, 5.845, 26.637], [0.053, 7.327, 28.595], [1.983, 8.844, 28.547], [2.034, 10.325, 26.567], [0.023, 5.966, 30.65], [0.017, 7.301, 32.943], [2.062, 8.918, 33.026], [2.049, 10.308, 30.747], [4.085, 11.723, 26.625], [4.158, 1.454, 28.59], [6.24, 2.85, 28.564], [6.28, 4.394, 26.637], [4.126, 0.111, 30.646], [4.122, 1.399, 32.938], [6.396, 2.943, 33.05], [6.266, 4.384, 30.695], [4.227, 5.743, 26.54], [4.11, 7.335, 28.603], [6.366, 8.877, 28.491], [6.26, 10.515, 26.565], [4.131, 5.878, 30.767], [4.132, 7.314, 32.956], [6.245, 9.041, 33.026], [6.268, 10.443, 30.71]]}, "superlattice_after_relaxing": {"cell_A": [[8.323, 0.0, 0.0], [0.0, 11.77, 0.0], [0.0, 0.0, 33.969]], "symbols": ["In", "As", "In", "As", "In", "P", "In", "P", "In", "P", "In", "P", "In", "P", "In", "P", "In", "P", "In", "As", "In", "P", "In", "As", "In", "As", "In", "P", "In", "P", "In", "P", "In", "As", "In", "As", "In", "P", "In", "P", "In", "P", "In", "P", "In", "P", "In", "P", "In", "P", "In", "As", "In", "P", "In", "As", "In", "As", "In", "P", "In", "P", "In", "P", "Zn", "Se", "Zn", "Te", "Zn", "Se", "Zn", "Te", "Zn", "Se", "Zn", "Se", "Zn", "Te", "Zn", "Te", "Zn", "Se", "Zn", "Se", "Zn", "Te", "Mg", "Te", "Zn", "Te", "Mg", "Se", "Zn", "Te", "Mg", "Te", "Zn", "Se", "Zn", "Te", "Zn", "Se", "Zn", "Te", "Zn", "Se", "Zn", "Se", "Zn", "Te", "Zn", "Te", "Zn", "Se", "Zn", "Se", "Zn", "Te", "Mg", "Te", "Zn", "Te", "Mg", "Se", "Zn", "Te", "Mg", "Te"], "positions_A": [[0.023, 11.702, 1.125], [0.013, 1.433, 3.256], [2.116, 2.961, 3.281], [2.047, 4.304, 1.049], [8.319, 11.71, 5.406], [0.006, 1.41, 7.477], [2.073, 2.886, 7.424], [2.077, 4.406, 5.378], [0.002, 5.865, 1.284], [0.009, 7.391, 3.3], [2.038, 8.9, 3.199], [2.074, 10.239, 1.02], [0.035, 5.924, 5.4], [0.002, 7.372, 7.503], [2.08, 8.839, 7.48], [2.082, 10.27, 5.362], [4.136, 11.683, 1.256], [4.138, 1.43, 3.296], [6.195, 2.913, 3.222], [6.258, 4.344, 1.056], [4.157, 11.744, 5.392], [4.149, 1.412, 7.496], [6.243, 2.855, 7.482], [6.241, 4.394, 5.375], [4.142, 5.803, 1.181], [4.15, 7.378, 3.254], [6.282, 8.886, 3.262], [6.246, 10.31, 1.164], [4.121, 5.905, 5.423], [4.153, 7.377, 7.49], [6.237, 8.828, 7.487], [6.232, 10.273, 5.396], [0.005, 11.733, 9.569], [0.011, 1.394, 11.763], [2.117, 2.933, 11.739], [2.071, 4.377, 9.569], [8.317, 11.705, 13.943], [0.006, 1.368, 16.035], [2.072, 2.791, 15.771], [2.075, 4.4, 13.816], [0.001, 5.949, 9.622], [0.005, 7.359, 11.749], [2.039, 8.878, 11.726], [2.079, 10.274, 9.592], [0.033, 5.924, 13.875], [-0.019, 7.316, 16.022], [2.078, 8.743, 15.927], [2.08, 10.255, 13.878], [4.149, 11.752, 9.617], [4.143, 1.398, 11.748], [6.198, 2.886, 11.743], [6.245, 4.378, 9.603], [4.158, 11.737, 13.87], [4.148, 1.363, 15.998], [6.243, 2.791, 15.924], [6.239, 4.392, 13.875], [4.155, 5.917, 9.563], [4.152, 7.356, 11.741], [6.279, 8.859, 11.694], [6.237, 10.285, 9.583], [4.118, 5.904, 13.921], [4.17, 7.314, 16.032], [6.233, 8.763, 15.825], [6.234, 10.271, 13.805], [0.026, 0.065, 17.967], [8.311, 1.465, 20.041], [2.073, 2.788, 20.057], [2.069, 4.435, 18.03], [0.029, 0.225, 22.187], [0.05, 1.396, 24.379], [1.985, 2.869, 24.35], [2.043, 4.327, 22.178], [8.238, 5.961, 17.926], [0.056, 7.336, 19.994], [1.995, 8.849, 20.008], [2.064, 10.377, 18.067], [0.026, 5.989, 22.053], [0.014, 7.331, 24.345], [2.064, 8.939, 24.443], [2.048, 10.338, 22.181], [4.129, 11.817, 17.932], [4.169, 1.47, 19.982], [6.245, 2.868, 19.982], [6.258, 4.426, 18.046], [4.13, 0.13, 22.043], [4.128, 1.415, 24.345], [6.386, 2.973, 24.452], [6.272, 4.406, 22.105], [4.254, 5.891, 17.874], [4.131, 7.358, 20.043], [6.383, 8.893, 19.916], [6.249, 10.449, 17.915], [4.132, 5.883, 22.185], [4.131, 7.335, 24.366], [6.236, 9.061, 24.449], [6.273, 10.464, 22.127], [0.04, 0.052, 26.472], [8.318, 1.472, 28.512], [2.077, 2.792, 28.58], [2.062, 4.337, 26.491], [0.04, 0.215, 30.648], [0.09, 1.42, 32.829], [1.989, 2.978, 33.006], [2.041, 4.308, 30.719], [8.283, 5.876, 26.544], [0.062, 7.349, 28.511], [1.994, 8.861, 28.468], [2.04, 10.345, 26.49], [0.037, 5.97, 30.548], [0.045, 7.357, 32.81], [2.066, 9.012, 32.999], [2.048, 10.33, 30.661], [4.095, 11.74, 26.544], [4.166, 1.473, 28.508], [6.248, 2.861, 28.457], [6.287, 4.42, 26.542], [4.126, 0.115, 30.554], [4.11, 1.458, 32.834], [6.402, 2.959, 32.906], [6.273, 4.405, 30.575], [4.238, 5.774, 26.463], [4.125, 7.36, 28.529], [6.384, 8.9, 28.468], [6.261, 10.511, 26.515], [4.121, 5.862, 30.663], [4.1, 7.37, 32.804], [6.236, 9.033, 33.028], [6.274, 10.461, 30.701]]}, "run_times": ["r²SCAN+rVV10 relaxation of a strained layer in VASP, 2 runs (32 atoms): 1,056 to 9,399 s each on 16 vCPUs (AMD EPYC, Intel Xeon).", "r²SCAN and HSE06 levels of a strained layer in VASP, 2 runs (32 atoms): 1,546 to 1,596 s each on 16 vCPUs (AMD EPYC).", "r²SCAN levels of a strained layer, without and with spin–orbit coupling, in VASP, 2 runs (32 atoms): 509 to 1,460 s each on 16 vCPUs (AMD EPYC).", "r²SCAN relaxation of the superlattice in VASP (128 atoms): 4,624 s on 60 vCPUs (AMD EPYC)."]}